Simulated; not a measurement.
{"formula": "FePt5Ag2", "space_group": "I4/mmm", "property": "magnetocrystalline anisotropy and orbital moments", "method": {"name": "r²SCAN with spin–orbit coupling, in the projected form, by second variation, summed by tetrahedra", "program": "dft", "known_error": "On 20 ferromagnetic metals in our tests, given their measured structures and orders, it had the measured easy direction for 16 and the anisotropy constant within a factor of two for 10, but another order can reverse its sign. r²SCAN has no unique form for spins that can tilt. On 60 random magnets with small cells, in the DFT code but with smearing, older PAW data and coarser k-meshes, the spin–orbit part in its multicollinear form, which we trust less, differed from the projected form's by a median of 21%, and had the other sign for 6. In the projected form, second variation came within 10% of self-consistent runs for 56 of the 58 of those that had both."}, "notes": ["With so heavy an element, second variation can be a third off a self-consistent result.", "The anisotropy is for 0 K, and includes the dipolar energy. We haven't tested the orbital moments against measurements.", "An element's sites are numbered as they come in the structure.", "The remaining notes are on the crystal's structure and ground state.", "r²SCAN puts the magnetic metals Cr, Fe and Co too low in energy beside many of their compounds, so one that has been made can seem unstable, most of all where that element is among its competing phases.", "r²SCAN can give a metal moments that are too large, or that the real one lacks, and can choose the wrong order."], "structure": {"cell": {"a": 3.953, "c": 15.793}, "sites": [["Fe", "2a", 0, 0, 0], ["Pt", "2b", 0, 0, 0.5], ["Pt", "8g", 0, 0.5, 0.1169], ["Ag", "4e", 0, 0, 0.2505]], "relaxed_in": "r²SCAN", "starting_structure": "a calculated one from the Alexandria database"}, "values": {"anisotropy_constant_MJ_per_m3": -2.24, "anisotropy_energy_meV_per_magnetic_atom": -1.7, "easy_plane_at_right_angles_to": "c", "direction_is_clear_of_the_k_point_error": true, "field_that_turns_it_out_of_the_plane_T": 12, "spin_magnetisation_T": 0.47, "orbital_moments_μB": {"spins along c": {"Fe": 0.052, "Pt1": 0.063, "Pt2": 0.073}, "spins along [110]": {"Fe": 0.057, "Pt1": 0.069, "Pt2": 0.081}}}, "ground_state": {"method": "r²SCAN", "program": "dft", "energy_above_hull_meV_per_atom": 41, "magnetic_order": "ferromagnetic"}, "notes_on_the_results": {"notes": ["Spin–orbit coupling is added to the collinear state by second variation. In r²SCAN the spin moments within atomic spheres are Fe 3.54, Pt1 0.45, Pt2 0.29 μB. The magnetic atoms are taken to be those of Fe.", "The spins lie in the plane at right angles to c. Along c they cost 1.72 meV per magnetic atom more, so K = −2.24 MJ/m³, to within about 0.12 from the k-points and how they are summed. Within the plane, [110] is easier than a by 0.21 meV per magnetic atom.", "In meV per magnetic atom, the energy along [110] less that along c is made of −1.83 from spin–orbit coupling in second variation with smearing, +0.16 from removing the smearing and −0.05 from the dipolar fields between the atoms (without a sample's shape). Half the change in each element's spin–orbit energy is Fe −0.41, Pt −1.78, Ag −0.03. That splits what two elements cause together equally between them, and would add up to the first part if second order were exact.", "Orbital moments are means over a site's atoms, projected on orthogonalised (Löwdin) atomic orbitals, in second variation, and positive where parallel to the atom's spin.", "As a magnet it has no easy axis, and so no magnetic hardness.", "The dipolar part is summed over the spin density of the run without spin–orbit coupling. It leaves out each atom's field on itself, taking an atom to be all the points that lie nearest to it.", "In its projected form, r²SCAN sees the spin density only along the direction that is being tested, so a tilt of the spins away from that direction has no exchange field.", "The finest k-mesh has 4,096 points. The directions' energies are summed on it by tetrahedra, which have no smearing but converge more slowly with the k-mesh. The density, the spin and orbital moments and the elements' shares have a Gaussian smearing of 0.1 eV. The PAW data and the cutoff, of 627 eV, are the defaults of the DFT code."]}, "run_times": {"this_property": ["r²SCAN single point (8 atoms, 512 k-points, spin-polarised): 92 s on 4 vCPUs (Intel Xeon).", "NumPy and SciPy, dipolar sum over the spin density: 11 s on 4 vCPUs (Intel Xeon).", "r²SCAN single point with force-theorem magnetic anisotropy, continued from the converged state, 2 runs (8 atoms, 512 k-points, spin-polarised): 4.3 min and 13 min (4,096-point k-mesh for the non-self-consistent bands) on 4 vCPUs (Intel Xeon).", "Together these used 74 vCPU-minutes."]}}